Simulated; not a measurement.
{"formula": "MgSiO3", "space_group": "C2/c", "property": "point defect", "of": {"defect": "O vacancy", "site": ["O", "8f", 0.1211, 0.2656, 0.1322]}, "method": {"name": "r²SCAN supercell at one k-point, searched from several starting structures in PBEsol, corrected for its size, and set against HSE06's band edges", "program": "VASP 6.6.1, with our DFT code for the band edges and the permittivity, and pydefect 0.10.1 for the correction", "known_error": "Seven anion vacancies' levels were 0.6 eV from measured ones on average; formation energies were 0.5 eV off for Schottky and Frenkel pairs, nearly all in halides, and a like calculation of neutral oxygen vacancies was 0.8 eV off."}, "notes": ["The remaining notes are on the crystal's structure and ground state.", "A real form can lie above another if it is made at high pressure or temperature. DFT can also misrank two forms, as r²SCAN puts rutile above anatase, and hcp Co above bcc.", "The gap in r²SCAN is typically 20 to 30% too narrow, by our tests."], "caution": "Some of these results are doubtful; see the notes after them.", "structure": {"cell": {"a": 9.39, "b": 8.818, "c": 4.993, "beta": 102.45}, "sites": [["Mg", "4e", 0, 0.0958, 0.25], ["Mg", "4e", 0, 0.7286, 0.25], ["Si", "8f", 0.2017, 0.4095, 0.2853], ["O", "8f", 0.1211, 0.2656, 0.1322], ["O", "8f", 0.1218, 0.0916, 0.6408], ["O", "8f", 0.1469, 0.4419, 0.5785]], "relaxed_in": "r²SCAN", "starting_structure": "a calculated one from the Materials Project"}, "values": {"host_band_gap_eV": 6.64, "stable_charges": [2, 0], "further_charges_may_be_stable": true, "transition_levels": [{"charges": "+2/0", "above_valence_band_eV": 2.91, "below_conduction_band_eV": 3.73}], "formation_energy_with_fermi_level_at_valence_band_top_eV": {"+2": -4.27, "+1": -1.31, "0": 1.55}, "formation_energy_with_fermi_level_in_mid_gap_eV": 1.55, "growth_for_these_energies": {"favours_the_defect": "most", "chemical_potentials_from_elements_at_0_K_eV": {"O": -4.53}, "in_equilibrium_with": ["elemental Si", "solid SiO₂ from the Materials Project"]}, "opposite_growth": {"chemical_potentials_from_elements_at_0_K_eV": {"O": -1.1}, "in_equilibrium_with": ["O₂ gas at 1000 K and 1 bar"], "adds_to_formation_energy_eV": 3.43}, "capture_of_a_carrier": {"charge_before": 2, "captures": "electron", "zero_phonon_line_eV": 3.68, "relaxation_energy_eV": 3.16, "mean_phonon_energy_meV": 21, "huang_rhys_factor": 154.1, "classical_barrier_to_nonradiative_capture_eV": 0.02, "emission_peak_if_radiative_eV": null, "emission_width_at_300_K_eV": null}}, "ground_state": {"method": "r²SCAN", "program": "our DFT code", "energy_above_hull_meV_per_atom": 9, "magnetic_order": "none"}, "notes_on_the_results": {"notes": ["Charges from +2 to 0 were calculated, in a supercell of 80 atoms whose images lie 9.6 Å apart. There, at one mean-value k-point, away from Γ, VASP relaxed eight defect structures with PBEsol, and then, with r²SCAN, the best at each charge that the defect held. A relaxation stops, often at its first step in the second functional, once it is predicted to gain under 4 meV more in the first or 8 meV in the second, and that gain is counted. One that runs out of steps may have up to 50 meV left. The size correction (after Kumagai and Oba) uses a static permittivity of 6.1 to 8.3 by axis. Of three sites it is on the one that is lowest at a charge of +2, by 0.67 and 1.01 eV in PBEsol. Its other charges were started only there, and on another site its levels may differ.", "Aligned by the mean electrostatic potential, HSE06's valence-band top lies 0.88 eV below r²SCAN's, and its conduction-band bottom 0.20 eV above r²SCAN's, whose gap is 5.55 eV with the supercell's settings. Unless it is said below, a deep level stays put while those edges move, so its depth changes by that edge's shift.", "The level (+2/0) takes more than one electron at once, but there the charge +1 lies 0.04 eV higher, so near that a negative U isn't shown.", "At a charge of +2, one Si atom nearby moves 1.2 Å away from the site, and then has 4 O at 1.59 to 1.79 Å. At a charge of 0, its nearest Si (at first 1.59 Å away) moves about 0.15 Å inwards.", "These energies put the crystal 2 meV per atom above its competing phases of other formulas, which is within the functional's error, so it is taken as level with them, which narrows the chemical potentials' range or fixes them.", "At a charge of +2 the defect can capture an electron from the conduction-band bottom, which frees 3.68 eV. The atoms then move, by 7.8 amu^½ Å in mass-weighted distance, and give 3.16 eV to phonons, so the emission peaks at 0.52 eV. Of that relaxation, 0.30 eV is the correction for the cell's size, mostly for the ions' polarisation beyond it. The motion and its forces are only those within the cell. By the forces that set off that motion, the phonons' mean energy is 21 meV, and so the Huang–Rhys factor is 154. That makes the band 0.60 eV wide at half its height in the cold, and 0.98 eV at 300 K. The two states' parabolas cross 0.02 eV up, which is the classical barrier to capture without light. Any error in HSE06's gap passes into these energies. This capture is at the level (+2/+1), 2.95 eV above the valence-band top and 3.68 eV below the conduction-band bottom. That isn't among the levels above, since the state at a charge of +1 misses being stable by 0.04 eV where it comes nearest. In that state, with one unpaired electron and 48% of the atoms' spin on one Si, its nearest Si (at first 1.59 Å away) moves about 0.1 Å outwards. Stiff modes rule the phonons' mean energy, so the Huang–Rhys factor is a lower bound. By these energies so much of what the capture frees goes to phonons that it would hardly give light, so its peak and width are only for information. In our tests in GaN, this method's emission peaks were 0.15 to 0.9 eV too low.", "No run was made at a negative charge, since the search stops where PBEsol shows no level of the defect's own for more electrons, so such a state isn't ruled out.", "O₂ is taken as no richer than at 1000 K and 1 bar, and all else is at 0 K. With the Fermi level less than 2.13 eV above the valence-band top its energy is below zero, so it would form until it had pushed the Fermi level back.", "Only the nearest neighbours are listed, so longer bonds may be left out. HSE06 often makes so wide a gap too narrow, by a few tenths of an eV or, in the widest, by over 2 eV, so levels may lie further from one edge or both than is given, and one just inside the true gap may be missed. The edges' error also passes into the formation energies of charged states, and of those with a shallow or localised carrier.", "The remaining notes are on the crystal's structure and ground state.", "The crystal lies 9 meV per atom above another structure of this formula, a measured one (COD 1548551) in space group P2_1/c."]}, "run_times": {"this_property": ["Our DFT code, r²SCAN single point (20 atoms, 48 k-points): 9 s on 4 vCPUs (AMD EPYC).", "Our DFT code, HSE06 single point with band energies (20 atoms, 36 k-points, bands at 1 k-point): 38 s on 16 vCPUs (AMD EPYC).", "Our DFT code, r²SCAN single point with band energies (20 atoms, 90 k-points, bands at 4 k-points): 12 s on 4 vCPUs (AMD EPYC).", "Our DFT code, r²SCAN DFPT Γ-point phonons, permittivity and Born charges with their ground state (20 atoms, 48 k-points, further k-points of its own for the field's response): 43 s on 16 vCPUs (AMD EPYC).", "pydefect, finite-size charge corrections, 10 runs: 2 to 3 s each on 4 vCPUs, summing to 26 s.", "Its runs, timed or not, include those on the perfect crystal, and any on an element, but not those behind its hull of competing phases."]}}